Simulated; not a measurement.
{"formula": "WNi9Al2", "space_group": "P4/mmm", "property": "optical response and colour of a metal", "method": {"name": "r²SCAN", "program": "dft", "known_error": "In our tests on 21 metals, its reflectance near 633 nm missed the measured one by 4 percentage points in the median, but by 19 to 28 in copper, TiN and AuAl₂, and in an earlier test by 38 in VN."}, "notes": ["The spectrum is that of independent particles, without local fields or spin–orbit coupling. The free electrons' damping isn't calculated, but taken as 0.1 eV. The transitions between bands are smeared by 0.1 eV, and their lifetimes, which would smooth peaks and dips, are left out.", "A reflectance is a flat surface's at normal incidence, and the colour is that of its mirror reflection in daylight. They and ε are means over polarisations. The film is free-standing and has that mean ε, and the sunlight is AM1.5G. The sphere is far smaller than the wavelength, and a value for a range is a mean over photon energy.", "The lowest plasmon is taken as the first energy at which ε₁ rises through zero with an ε₂ under 2, or under 5 if that zero is sharp. The strongest peak of energy loss can lie far higher. Over 8 eV ε₁ often grazes zero, so the plasmon can be many eV wide, and another zero could have counted. Its energy hasn't been tested against measurement."], "values": {"unscreened_plasma_energy_of_free_electrons_eV": 2.28, "least_unscreened_plasma_energy_over_polarisations_eV": 1.56, "polarisation_of_plasmon_and_onset": "across c", "lowest_plasmon_eV": 18.4, "interband_onset_eV": null, "reflectance_percent": {"450 nm": 60, "550 nm": 62, "633 nm": 64, "650 nm": 64}, "permittivity_at_633_nm": {"ε1": -5.4, "ε2": 33}, "interband_ε2": {"0.5 eV": 42, "0.75 eV": 51, "1 eV": 56, "1.25 eV": 69, "1.5 eV": 50, "2 eV": 32, "3 eV": 18, "5 eV": 6.8}, "plasmonic_quality_−ε1/ε2_at_633_nm": 0.17, "colour_CIELAB": {"L*": 83, "a*": 1, "b*": 2, "C*": 2}, "sunlight_absorbed_by_an_opaque_piece_percent": 35, "daylight_through_a_10_nm_film_percent": 15, "width_of_hyperbolic_range_eV": 0.0, "absorption_of_a_small_sphere_in_water_um2_per_um3": {"400 to 700 nm": 11, "700 to 1350 nm": 2.6}, "mean_interband_ε2_from_800_to_2500_nm": 56}, "structure": {"cell": {"a": 3.561, "c": 10.563}, "sites": [["W", "1a", 0, 0, 0], ["Ni", "1c", 0.5, 0.5, 0], ["Ni", "2e", 0, 0.5, 0.5], ["Ni", "2h", 0.5, 0.5, 0.3341], ["Ni", "4i", 0, 0.5, 0.1668], ["Al", "2g", 0, 0, 0.3399]], "relaxed_in": "r²SCAN", "starting_structure": "a calculated one, made by putting other elements into a structure from the Materials Project or the Crystallography Open Database and relaxing it with the learned potential PET-OMat"}, "ground_state": {"method": "r²SCAN", "program": "dft", "energy_above_hull_meV_per_atom": 0, "magnetic_order": "none"}, "notes_on_the_results": {"notes": ["The free electrons' plasma energy is 2.28 eV (2.6 across c and 1.6 along c). The plasmon is given for light polarised across c, where the crystal conducts best. That polarisation's ε₁ first rises through zero at 0.27 eV, but with an ε₂ of 44 that is too damped to count as a plasmon. The lowest zero that is sharp, or has little loss, is the plasmon at 18.40 eV.", "Up to 8 eV, the mean ε₂ of the transitions between bands has a local peak of 69 at 1.2 eV. For light polarised across c, the ε₂ of the transitions between bands is already over 1 at 0.3 eV, the lowest energy that is looked at, so no onset is given. A clear window, in which it stays under 1 just above the plasmon, is looked for only where the plasmon lies under 5 eV.", "At 633 nm, depending on the polarisation, it reflects 65% across c and 63% along c, a contrast of 3 points by the unrounded values.", "The absorption of a small sphere of it in water has no strong, clear peak between 0.5 and 5 eV, but rises to 75 μm² per μm³ by 5 eV. The sphere's plasmon needs ε₁ near −3.5 and a small ε₂.", "From 1.63 eV to 1.83 eV, ε₁ is negative for one polarisation and positive for another. But to count as hyperbolic it has to be larger in size than ε₂ in both, and no such range is 0.05 eV wide. Within that stretch it comes nearest at 1.72 eV, where ε is −11 + 41i across c and 0.83 + 36i along c."]}, "run_times": {"this_property": ["r²SCAN single point with independent-particle optics (12 atoms, 432 k-points, 188 bands, k·p interpolation between the k-points): 2.9 min on 4 vCPUs (AMD EPYC)."]}}